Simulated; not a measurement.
{"formula": "Zr6NbBi2", "space_group": "P-62m", "property": "electric field gradients and quadrupole couplings", "method": {"name": "r²SCAN", "program": "dft", "known_error": "In our tests on 74 crystals, 83 quadrupole couplings of various elements lay typically 10% from the measured ones, and within 25% four times in five, though small ones can be far off."}, "notes": ["The gradients are for atoms at rest. Vzz is the tensor's principal value of largest size. A coupling is the size of eQVzz/h, for the isotope's tabulated quadrupole moment Q (Stone, IAEA, INDC(NDS)-0833, 2021, and for Bi arXiv:2503.19488). A site's number counts its element's sites in the structure's order. The gradients are calculated with harder PAW data than usual, which can change the gradients at elements other than Bi by about a tenth.", "Spin–orbit coupling is left out, which can move the gradients at and beside Bi. In our tests it moved some heavy elements' by next to nothing, and Bi's in Bi₂Se₃ by over half."], "caution": "Some of these results are doubtful; see the notes after them.", "values": {"sites": {"Zr1": {"Vzz_1e21_V_per_m2": -6.04, "asymmetry": 0.65, "isotope": "91Zr", "quadrupole_coupling_size_MHz": 25.7, "highest_NQR_line_MHz": 7.2}, "Zr2": {"Vzz_1e21_V_per_m2": -1.81, "asymmetry": 0.95, "isotope": "91Zr", "quadrupole_coupling_size_MHz": 7.72, "highest_NQR_line_MHz": 2.06}, "Nb": {"Vzz_1e21_V_per_m2": 3.68, "asymmetry": 0.0, "isotope": "93Nb", "quadrupole_coupling_size_MHz": 28.5, "highest_NQR_line_MHz": 4.75}, "Bi": {"Vzz_1e21_V_per_m2": 3.49, "asymmetry": 0.0, "Vzz_axis": "along c", "isotope": "209Bi", "quadrupole_coupling_size_MHz": 35.6, "highest_NQR_line_MHz": 5.93}}}, "structure": {"cell": {"a": 7.958, "c": 3.81}, "sites": [["Zr", "3f", 0.3981, 0, 0], ["Zr", "3g", 0.754, 0, 0.5], ["Nb", "1a", 0, 0, 0], ["Bi", "2d", "1/3", "2/3", 0.5]], "relaxed_in": "r²SCAN", "starting_structure": "a calculated one from the Alexandria database"}, "ground_state": {"method": "r²SCAN", "program": "dft", "energy_above_hull_meV_per_atom": 24, "magnetic_order": "none"}, "notes_on_the_results": {"notes": ["By Löwdin's projections, Bi's p orbital along the axis of Vzz holds 1.23 electrons, and the two across it 1.26 each on average. These counts move charge from anions to cations, so they compare only between sites with like neighbours, and to about 0.03 electron. In our tests an imbalance of under 0.2 electron followed the gradient poorly.", "At Zr1, Zr2 and Nb, a coarser mesh of k-points may change the gradient by up to a quarter, or by 0.04 × 10²¹ V/m² where it is small.", "Where the asymmetry is near 1, Vzz's sign and axis say little."]}, "run_times": {"this_property": ["r²SCAN single point with electric field gradients (9 atoms, 2,541 k-points, 800 eV cutoff): 51 s on 16 vCPUs (AMD EPYC).", "r²SCAN single point with electric field gradients (9 atoms, 1,088 k-points, 800 eV cutoff): 58 s on 4 vCPUs (AMD EPYC).", "r²SCAN single point (9 atoms, 637 k-points): 34 s on 4 vCPUs (AMD EPYC).", "Together these used 20 vCPU-minutes."]}}